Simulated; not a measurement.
{"what": "The least recoil energy that knocks Br off a surface, as in sputtering and in the ion step of plasma atomic layer etching", "surface": "bare Al(110), then modified (added Br: 6 in the cell, or 6.7 per nm²)", "kick": "It's given to the Br atom, along the outward normal.", "series": "Other records change the material, its ending, the modifier, its coverage, the kicked atoms or the angle.", "method": "Born–Oppenheimer molecular dynamics in plane-wave PAW DFT, with r²SCAN in VASP, a cutoff of 400 eV and no dipole correction. It has a shifted 2×2 mesh, Gaussian smearing of 0.2 eV, whose free energy it follows, and the PAW files Al and Br.", "search": "The kicked atoms are given one common velocity, and the rest start still, at 0 K. Velocity Verlet moves them on VASP's forces, with no thermostat and a time step that keeps each move under about 0.1 Å. As bonds stretch, the electrons are solved again from spin-polarised starts, and a lower state is taken. A trial near the threshold then goes back to about where that state became the lower. The energy that it still gains is added to the outward motion of the kicked atoms and their ligands. A trial ends once the leading atom has turned back, or has come clear, with whatever it carries, by 2.5 Å more than the covalent radii's sum and at least 4 Å, or by 0.8 Å less once it's over the whole slab and pulled by under 0.2 eV/Å. One that does neither in 1.6 ps or 700 steps, or that nears the slab's next image, counts as not leaving. One that is clear counts as leaving if it has energy to spare. That is its kinetic energy along the normal, less the binding that remains and the numerical drift of the total energy, of which a hot molecule, or one with atoms that weren't kicked, is charged only its rise's share. The binding comes from the slab and the fragment calculated apart, each neutral and as it stands. Kicks are tried until one that takes it off and one that doesn't lie within 6%. That assumes that a stronger kick never does less, which can fail where the atom runs into others or can take them with it. Where that seemed likely, a weaker kick was tried too.", "limits": "This is one site and one direction, and counts only the first flight. What leaves is taken to be neutral, and the electrons stay in their lowest state that was found. Their total spin is free to change, which a real flight may be too quick for, and would then cost more. There are no vibrations, which would spread the threshold, and no spin–orbit coupling, which would lower it for a heavy open-shell atom. It isn't the ion energy at which sputtering begins, since an ion passes on only part of its energy, and that has to be turned outwards.", "check_against_measurements": "Three thresholds in r²SCAN were checked against electron-beam damage. A threshold's largest part is the energy to free an atom, which was checked by 24 elements' cohesive energies, without zero-point or spin–orbit terms. In r²SCAN those are a mean of 0.36 eV (6%) off, and the differences between elements 0.51 eV (25%), of which 94% have the right sign. The three thresholds meet the marks that were set beforehand, but those differences miss theirs, of 20%, so a comparison between elemental solids is rough. Its bonds to other elements weren't checked.", "slab": "Al₆₄Br₆, over 90 Å². The slab was cut from the bulk crystal, with 8 atomic layers. The lowest 3 are held at the bulk's places. The modified layer is the lowest, in r²SCAN+rVV10 in our DFT code, of those that learned potentials proposed after 6,668 trial structures. A plasma leaves a layer that is less ordered, and often thicker. Its lattice is r²SCAN+rVV10's, from our DFT code. Its free atoms were relaxed in r²SCAN in VASP, to a largest force of 0.04 eV/Å.", "threshold_in_r²SCAN": {"eV": 4.25, "between_eV": [4.076, 4.3], "found": "where the spare energy vanishes, by interpolation", "the_Br_leaves_just_above_it_as": "BrAl"}, "the_kicked_atoms": {"about": "In r²SCAN, before the kick. Bonds are judged by distance, up to 1.25 times the covalent radii's sum, but none is counted between a compound's cations, and only one for an H on a non-metal. Bader's charges scatter by about 0.1 e between like atoms.", "kicked_mass_Da": 79.9, "depth_of_the_Br_under_the_highest_atom_Å": 0.0, "bonds_to_the_rest_Å": {"Br–Al": [2.32]}, "Bader_charges_e": {"the_kicked_Br": -0.76, "mean_of_the_atoms_that_hold_it": {"Al": 0.68}}}, "frozen_removal_energy": {"about": "The energy to take the kicked atoms far away with every atom frozen, theirs and the slab's, as single points on the r²SCAN structure. The slab and the free atoms are each neutral, and each the lowest that a few starting spins led to. The other methods start from r²SCAN's electronic states, and only rVV10 has long-range dispersion. Nothing relaxes, so it's more than a desorption energy.", "eV": {"r²SCAN": 3.22, "r²SCAN+rVV10": 3.38, "PBEsol": 3.3, "RPBE": 2.75}, "the_methods": "agree that it costs energy", "spread_eV": 0.63, "spread_%_of_r²SCAN's": 19.6, "moments_in_r²SCAN_μB": {"free Br": 1, "the slab that is left": 0.01}}, "trials_in_r²SCAN": [{"kick_eV": 3.465, "outcome": "the Br turned back", "after_fs": 243, "steps_calculated": 67, "highest_rise_Å": 2.85, "drift_of_the_total_energy_%_of_the_kick": -0.2}, {"kick_eV": 3.863, "outcome": "the Br turned back", "after_fs": 465, "steps_calculated": 126, "highest_rise_Å": 3.63, "drift_of_the_total_energy_%_of_the_kick": 1.2}, {"kick_eV": 4.076, "outcome": "BrAl comes clear, but would fall back", "after_fs": 381, "steps_calculated": 106, "highest_rise_Å": 3.96, "kinetic_energy_along_the_normal_eV": 0.06, "binding_that_remains_eV": 0.14, "spare_eV": -0.08, "drift_of_the_total_energy_%_of_the_kick": 0.6}, {"kick_eV": 4.3, "outcome": "BrAl leaves", "after_fs": 281, "steps_calculated": 81, "highest_rise_Å": 3.67, "kinetic_energy_along_the_normal_eV": 0.21, "binding_that_remains_eV": 0.17, "spare_eV": 0.02, "drift_of_the_total_energy_%_of_the_kick": 0.7}, {"kick_eV": 4.812, "outcome": "the Br turned back", "after_fs": 497, "steps_calculated": 139, "highest_rise_Å": 4.21, "drift_of_the_total_energy_%_of_the_kick": 1.8}, {"kick_eV": 5.077, "outcome": "Br leaves", "after_fs": 192, "steps_calculated": 55, "highest_rise_Å": 4.04, "kinetic_energy_along_the_normal_eV": 0.67, "binding_that_remains_eV": 0.62, "spare_eV": 0.08, "gained_by_changes_of_spin_state_eV": 0.01, "drift_of_the_total_energy_%_of_the_kick": -0.6}, {"kick_eV": 5.38, "outcome": "Br leaves", "after_fs": 154, "steps_calculated": 46, "highest_rise_Å": 3.8, "kinetic_energy_along_the_normal_eV": 1.32, "binding_that_remains_eV": 0.61, "spare_eV": 0.73, "drift_of_the_total_energy_%_of_the_kick": -0.5}, {"kick_eV": 6.015, "outcome": "Br leaves", "after_fs": 124, "steps_calculated": 41, "highest_rise_Å": 3.6, "kinetic_energy_along_the_normal_eV": 2.33, "binding_that_remains_eV": 0.62, "spare_eV": 1.74, "gained_by_changes_of_spin_state_eV": 0.01, "drift_of_the_total_energy_%_of_the_kick": -0.4}], "the_slowest_flight_that_left": {"about": "In r²SCAN, after the kick of 4.3 eV. The rise, the kinetic energy and the pull are along the normal, for the centre of mass of the kicked atoms with any ligands that hung on them, less any that have broken away. Their moment is that within the PAW spheres, which hold only part of it.", "columns": ["fs", "rise_Å", "kinetic_energy_eV", "the_cell's_potential_energy_eV", "pull_back_eV_per_Å", "moment_μB"], "rows": [[16.75, 0.52, 3.66, 0.58, 1.77, 0.0], [36.02, 1.06, 2.74, 1.29, 1.64, 0.0], [58.41, 1.58, 1.91, 1.96, 1.54, 0.0], [81.78, 2.04, 1.22, 2.55, 1.57, 0.0], [116.85, 2.52, 0.43, 3.04, 1.82, 0.0], [185.09, 3.01, 1.14, 2.76, -0.24, 0.0], [224.04, 3.52, 0.29, 3.76, 1.99, 0.0]], "hardest_pull_eV_per_Å": 2.08, "at_a_rise_of_Å": 2.66, "as_BrAl_comes_clear": {"angle_from_the_normal_deg": 1, "kinetic_energy_of_its_sideways_motion_eV": 0.0, "kinetic_energy_of_its_rotation_and_vibration_eV": 0.54, "kinetic_energy_of_the_slab_eV": 0.34, "largest_move_of_an_atom_of_the_slab_Å": 0.24}}, "least_energy_of_a_particle_that_could_give_the_kick": {"about": "By the kinematics of one elastic head-on collision, from the r²SCAN threshold. They hold only for one direct hit from behind the atom, as by an electron that has crossed a thin foil, and aren't thresholds for a plasma's ions.", "an_ion_eV": {"He": 23.4, "Ne": 6.61, "Ar": 4.79, "Kr": 4.26, "Xe": 4.52}, "an_electron_keV": 137.0}, "tests_of_the_method": {"The frozen removal energy in r²SCAN on a shifted 3×4 mesh": {"eV": 3.19, "difference_eV": -0.03, "difference_%": -1.0}}, "structure": {"about": "In Å, with atoms counted from 0.", "cell": [[11.281, 0.0, 0.0], [0.0, 7.977, 0.0], [0.0, 0.0, 26.2]], "symbols": ["Al", "Al", "Al", "Al", "Al", "Al", "Al", "Al", "Al", "Al", "Al", "Al", "Al", "Al", "Al", "Al", "Al", "Al", "Al", "Al", "Al", "Al", "Al", "Al", "Al", "Al", "Al", "Al", "Al", "Al", "Al", "Al", "Al", "Al", "Al", "Al", "Al", "Al", "Al", "Al", "Al", "Al", "Al", "Al", "Al", "Al", "Al", "Al", "Al", "Al", "Al", "Al", "Al", "Al", "Al", "Al", "Al", "Al", "Al", "Al", "Al", "Al", "Al", "Al", "Br", "Br", "Br", "Br", "Br", "Br"], "positions": [[1.41, 1.994, 2.0], [1.41, 5.983, 2.0], [4.23, 1.994, 2.0], [4.23, 5.983, 2.0], [7.051, 1.994, 2.0], [7.051, 5.983, 2.0], [9.871, 1.994, 2.0], [9.871, 5.983, 2.0], [2.82, 3.988, 3.41], [2.82, 0.0, 3.41], [5.64, 3.988, 3.41], [5.64, 0.0, 3.41], [8.461, 3.988, 3.41], [8.461, 0.0, 3.41], [0.0, 3.988, 3.41], [0.0, 0.0, 3.41], [4.23, 5.983, 4.82], [4.23, 1.994, 4.82], [7.051, 5.983, 4.82], [7.051, 1.994, 4.82], [9.871, 5.983, 4.82], [9.871, 1.994, 4.82], [1.41, 5.983, 4.82], [1.41, 1.994, 4.82], [5.641, 0.0, 6.237], [5.641, 3.988, 6.234], [8.473, 0.0, 6.233], [8.448, 3.988, 6.233], [0.0, 0.0, 6.234], [0.0, 3.988, 6.237], [2.808, 0.0, 6.233], [2.833, 3.988, 6.233], [7.049, 2.002, 7.701], [7.049, 5.974, 7.701], [9.873, 1.986, 7.701], [9.873, 5.99, 7.701], [1.408, 1.986, 7.701], [1.408, 5.99, 7.701], [4.233, 2.002, 7.701], [4.233, 5.974, 7.701], [8.479, 3.988, 9.088], [8.444, 0.0, 9.088], [0.0, 3.988, 9.101], [0.0, 0.0, 9.131], [2.803, 3.988, 9.088], [2.838, 0.0, 9.088], [5.641, 3.988, 9.13], [5.641, 0.0, 9.101], [9.889, 5.972, 10.603], [9.888, 2.006, 10.604], [1.394, 5.972, 10.602], [1.394, 2.006, 10.604], [4.248, 5.995, 10.602], [4.248, 1.983, 10.604], [7.034, 5.994, 10.602], [7.034, 1.983, 10.604], [0.0, 0.0, 11.963], [0.001, 3.99, 12.043], [2.78, 0.0, 11.842], [2.861, 3.989, 11.841], [5.641, -0.001, 12.043], [5.641, 3.99, 11.962], [8.502, 0.0, 11.842], [8.421, 3.989, 11.842], [7.429, -0.002, 13.999], [3.855, 0.0, 13.999], [1.789, 3.996, 14.0], [-1.785, 3.995, 14.0], [0.004, 0.005, 14.279], [5.638, 3.999, 14.278]], "held_atoms": [0, 1, 2, 3, 4, 5, 6, 7, 8, 9, 10, 11, 12, 13, 14, 15, 16, 17, 18, 19, 20, 21, 22, 23], "kicked_atoms": [68], "direction_of_the_kick": [0, 0, 1], "moves_of_over_0.2_Å_by_the_end_of_the_trial_at_4.3_eV": {"Al 56": [0.0, 0.02, 3.92], "Br 66": [0.04, -0.02, 0.23], "Br 67": [-0.05, -0.02, 0.24], "Br 68": [0.01, 0.01, 3.64]}}, "run_times": ["r²SCAN relaxation in VASP (70 atoms): 1,048 s on 32 vCPUs (AMD EPYC).", "single point in VASP (r²SCAN), 9 runs (68 to 70 atoms): 174 to 921 s each on 32 vCPUs (AMD EPYC).", "single points of a free atom or molecule in VASP, in several spin states (r²SCAN), 3 runs (1 to 2 atoms): 54 to 110 s each on 16 vCPUs (AMD EPYC, Intel Xeon).", "a leg of a r²SCAN trajectory in VASP, 9 runs (70 atoms): 2,801 to 6,624 s each on 32 vCPUs (AMD EPYC, Intel Xeon).", "single points in VASP (r²SCAN, r²SCAN+rVV10, PBEsol, RPBE), 2 runs (69 to 70 atoms): 273 to 290 s each on 32 vCPUs (AMD EPYC, Intel Xeon).", "single points of a free atom or molecule in VASP, in several spin states (r²SCAN, r²SCAN+rVV10, PBEsol, RPBE) (1 atoms): 83 s on 16 vCPUs (AMD EPYC).", "r²SCAN single point in VASP, with Bader's charges by critic2 (70 atoms): 216 s on 32 vCPUs (AMD EPYC)."]}